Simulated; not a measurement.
{"formula": "ScTi2Pt9", "space_group": "P4/mmm", "property": "electric field gradients and quadrupole couplings", "method": {"name": "r²SCAN", "program": "dft", "known_error": "These runs use's own PAW data, which differ from the ground state's."}, "notes": ["The gradients are for atoms at rest. Vzz is the tensor's principal value of largest size. A coupling is the size of eQVzz/h, for the isotope's tabulated quadrupole moment Q (Stone, IAEA, INDC(NDS)-0833, 2021). A site's number counts its element's sites in the structure's order.", "Spin–orbit coupling is left out, which can move the gradients at and beside Pt. In our tests it moved some heavy elements' by next to nothing, and Bi's in Bi₂Se₃ by over half."], "caution": "Some of these results are doubtful; see the notes after them.", "structure": {"cell": {"a": 3.939, "c": 11.818}, "sites": [["Sc", "1a", 0, 0, 0], ["Ti", "2g", 0, 0, 0.3324], ["Pt", "1c", 0.5, 0.5, 0], ["Pt", "2e", 0, 0.5, 0.5], ["Pt", "2h", 0.5, 0.5, 0.3363], ["Pt", "4i", 0, 0.5, 0.1731]], "relaxed_in": "r²SCAN", "starting_structure": "a calculated one from the Alexandria database"}, "values": {"sites": {"Sc": {"Vzz_1e21_V_per_m2": 0.44, "asymmetry": 0.0, "isotope": "45Sc", "quadrupole_coupling_size_MHz": 2.33, "highest_NQR_line_MHz": 0.499}, "Ti": {"Vzz_1e21_V_per_m2": -0.23, "asymmetry": 0.0, "isotope": "49Ti", "quadrupole_coupling_size_MHz": 1.4, "highest_NQR_line_MHz": 0.3}, "Pt1": {"Vzz_1e21_V_per_m2": -9.51, "asymmetry": 0.0, "Vzz_axis": "along c"}, "Pt2": {"Vzz_1e21_V_per_m2": -7.09, "asymmetry": 0.12, "Vzz_axis": "at right angles to c"}, "Pt3": {"Vzz_1e21_V_per_m2": -6.9, "asymmetry": 0.0, "Vzz_axis": "along c"}, "Pt4": {"Vzz_1e21_V_per_m2": -8.05, "asymmetry": 0.06, "Vzz_axis": "at right angles to c"}}}, "ground_state": {"method": "r²SCAN", "program": "dft", "energy_above_hull_meV_per_atom": 0, "magnetic_order": "none"}, "notes_on_the_results": {"notes": ["By Löwdin's projections in the DFT code, Pt1's d orbitals hold 9.02 electrons, and dxy + dx²−y² − (dxz + dyz)/2 − dz² is +0.06, with z along the axis of Vzz; Pt2's d orbitals hold 8.97 electrons, and dxy + dx²−y² − (dxz + dyz)/2 − dz² is +0.02, with z along the axis of Vzz; Pt4's d orbitals hold 8.98 electrons, and dxy + dx²−y² − (dxz + dyz)/2 − dz² is +0.03, with z along the axis of Vzz. These counts move charge from anions to cations, so they compare only between sites with like neighbours, and to about 0.03 electron. A positive imbalance makes Vzz more positive, but uneven p orbitals, which aren't counted, often outweigh it.", "The gradient at Pt1, Pt2, Pt3 and Pt4 is what is left of large parts that cancel.", "At Sc and Ti, a coarser mesh of k-points may change the gradient by up to a quarter, or by 0.04 × 10²¹ V/m² where it is small.", "We haven't compared a gradient at Pt1, Pt2, Pt3 and Pt4 with measurement, so the known error doesn't cover it."]}, "run_times": {"this_property": ["r²SCAN single point with electric field gradients (12 atoms, 1,014 k-points): 83 s on 4 vCPUs (Intel Xeon).", "r²SCAN single point with electric field gradients on a coarser k-mesh as a check (12 atoms, 486 k-points): 46 s on 4 vCPUs (Intel Xeon).", "r²SCAN single point (12 atoms, 486 k-points): 36 s on 4 vCPUs (AMD EPYC).", "Together these used 11 vCPU-minutes."]}}